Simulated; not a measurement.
{"formula": "Cu3ZnFe4O12", "space_group": "Im-3", "property": "relaxed structure and formation energy", "method": {"name": "r²SCAN+U (U = 2.5 eV on Fe)", "program": "dft", "known_error": "On oxides and halides with a U in our tests, it missed measured formation enthalpies by 0.03 eV per atom and volumes by 1% on average. Its competing phases and elements may have used any of our builds. Put on one zero, their energies agreed within 0.13 meV per atom in nine of ten, but about one magnetic run in fifty ended in another state."}, "notes": ["A learned potential took the relaxation's first steps, and DFT finished it. No distortion of lower symmetry was looked for, except any that an order of spins or orbitals brings, so the crystal may be unstable against one.", "The hull is built from a list of measured and predicted phases of these elements, in the same method. Most of those were relaxed by a learned potential and then loosely by DFT, which in a few left the potential's cell as it was.", "The energies of the metals with a U, and of O₂, F₂ and Cl₂, each have a shift that is fitted to measured formation enthalpies.", "The states at the Fermi level are averaged over about 0.1 eV.", "The formation energy is relative to fcc Cu, hcp Zn, Fe's fitted energy and O₂'s fitted energy.", "Our list of phases has no other structure of this formula, so none was compared.", "r²SCAN binds monovalent Cu in oxides too weakly against divalent Cu and the metal, by about 0.1 eV for each Cu atom in our test against measurement. So it makes Cu₂O unstable against CuO and Cu, though the real one is stable.", "r²SCAN+U can choose the wrong magnetic order, or give one to a crystal that really has none."], "caution": "Some of these results are doubtful; see the notes after them.", "values": {"formation_energy_eV_per_atom": -1.163, "energy_above_hull_meV_per_atom": 132, "band_gap_eV": 0.0, "states_at_fermi_level_per_eV_per_atom": 0.19, "unenhanced_sommerfeld_coefficient_mJ_per_K2_per_mol_of_atoms": 0.45, "density_g_per_cm3": 5.72, "volume_Å3_per_atom": 9.75, "magnetic_order": "antiferromagnetic", "kind_of_order_is_decided_in_this_method": true, "net_moment_μB_per_formula_unit": 0.0, "dimensions_of_bonding": 3, "is_polar": false, "nearest_neighbours_Å": {"Cu–O": 1.84, "Fe–O": 1.97, "Zn–O": 2.59}, "neighbours": {"Cu": "4 O at 1.84 Å [CuO₄ square, angles 83 to 97°]", "Zn": "12 O at 2.59 Å [ZnO₁₂ icosahedron]", "Fe": "6 O at 1.97 Å [FeO₆ octahedron]", "O": "1 Cu at 1.84 Å, 2 Fe at 1.97 Å and 1 Zn at 2.59 Å"}, "shortest_distances_of_other_pairs_Å": {"Cu–Fe": 3.16, "Zn–Fe": 3.16, "Cu–Cu": 3.65, "Cu–Zn": 3.65, "Fe–Fe": 3.65}, "lowest_mixture_of_other_formulas": [{"formula": "Fe2O3", "space_group": "R-3c", "share_of_atoms": 0.5, "formation_energy_eV_per_atom": -1.703, "structure_is_from": "the Materials Project"}, {"formula": "Cu2ZnO4", "space_group": "Fd-3m", "share_of_atoms": 0.35, "formation_energy_eV_per_atom": -1.015, "structure_is_from": "the Materials Project"}, {"formula": "Cu3O4", "space_group": "P2_1/c", "share_of_atoms": 0.117, "formation_energy_eV_per_atom": -0.753, "structure_is_by_analogy": true}, {"formula": "O2", "share_of_atoms": 0.033}], "energy_above_that_mixture_meV_per_atom": 132}, "structure": {"cell": {"a": 7.306}, "sites": [["Cu", "6b", 0, 0.5, 0.5], ["Zn", "2a", 0, 0, 0], ["Fe", "8c", 0.25, 0.25, 0.25], ["O", "24g", 0, 0.1677, 0.3116]], "relaxed_in": "r²SCAN+U (U = 2.5 eV on Fe)", "before_relaxation": {"source": "a calculated one from the Alexandria database", "space_group": "Im-3", "cell": {"a": 7.405}, "sites": [["Cu", "6b", 0, 0.5, 0.5], ["Zn", "2a", 0, 0, 0], ["Fe", "8c", 0.25, 0.25, 0.25], ["O", "24g", 0, 0.1679, 0.312]]}}, "notes_on_the_results": {"notes": ["Through its 4 O, Cu shares edges with 2 Zn, and corners with 8 Fe. Through its 12 O, Zn shares faces with 8 Fe, and edges with 6 Cu. Through its 6 O, Fe shares faces with 2 Zn, and corners with 6 Cu and 6 Fe (Fe–O–Fe 135°).", "In its magnetic order, a distortion strains the crystal by up to 0.8% and shifts atoms by up to 0.01 Å, which is averaged out in the structure that is given.", "Occupations of the d shells' natural orbitals, out of 1 for each spin, with U = 2.5 eV on Fe: Fe, majority 1.00, 0.99 × 2, 0.98, 0.93 and minority 0.29, 0.27, 0.12, 0.10, 0.09.", "The electrons with a U may settle in several states, and this is the lowest that a search found in this cell.", "The crystal comes out as a metal with its U, which suits insulators: a U favours moments, and an order of charges or orbitals that would open a gap can be missed."]}, "run_times": {"relaxation_and_ground_state": ["The learned potential PET-OMat, first guess at the structure, which DFT may not use (20 atoms): 7 s on 4 vCPUs (Intel Xeon).", "r²SCAN+U single point, 8 runs (20 atoms): from 6 s (6×6×6 k-mesh, light settings) to 16 s (4×4×4 k-mesh, spin-polarised) on 4 vCPUs, summing to 74 s.", "r²SCAN+U single point, 7 runs (spin-polarised, light settings): from 10 s (20 atoms, 6×6×6 k-mesh) to 31 s (40 atoms, 108 k-points) on 16 vCPUs, summing to 2.5 min.", "r²SCAN+U search for the lowest filling of the orbitals, 2 runs (20 atoms, spin-polarised, light settings): 20 s (16 k-points) and 34 s (3×3×3 k-mesh) on 4 vCPUs (Intel Xeon).", "r²SCAN+U relaxation, 4 runs (20 atoms, spin-polarised): from 14 s (6×6×6 k-mesh, 6 steps) to 56 s (500 k-points, 2 steps) on 16 vCPUs, summing to 1.9 min.", "r²SCAN+U single point with band energies (20 atoms, 500 k-points, bands at 374 k-points, spin-polarised): 44 s on 16 vCPUs (AMD EPYC).", "Together these used 92 vCPU-minutes."]}}